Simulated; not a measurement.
{"formula": "TlBiTe2", "space_group": "R-3m", "property": "pair of antisites", "of": {"defect": "Bi and Tl on each other's sites", "charge": 0}, "method": {"name": "r²SCAN+rVV10 supercell, relaxed in a fixed cell", "program": "dft", "known_error": "It wasn't checked against measurement; in our tests larger cells changed it by up to 0.52 eV, and may change it by more where the two atoms aren't neighbours or leave their sites."}, "notes": ["Two nearby atoms of unlike elements, from among Bi, Te and Tl, were exchanged in a supercell of 64 atoms that repeats every 13.1 Å, and all atoms were relaxed in the fixed cell.", "Only the neutral defect was calculated, though in a crystal with a gap a charged one may cost less.", "The values leave out spin–orbit coupling.", "The remaining notes are on the crystal's structure and ground state.", "Without spin–orbit coupling, the gap in r²SCAN+rVV10 of a compound of Pb, Bi or Po can be far wider than the real one, as it is in PbTe and Bi₂Te₃.", "With spin–orbit coupling a gap in r²SCAN+rVV10 is usually too narrow, so it needn't be nearer the real one than the gap without."], "values": {"energy_to_exchange_two_nearby_atoms_eV": 1.2}, "structure": {"cell": {"a": 4.522, "c": 23.504}, "sites": [["Tl", "3a", 0, 0, 0], ["Bi", "3b", 0, 0, 0.5], ["Te", "6c", 0, 0, 0.242]], "relaxed_in": "r²SCAN+rVV10", "starting_structure": "a calculated one from the Materials Project"}, "ground_state": {"method": "r²SCAN+rVV10", "program": "dft", "energy_above_hull_meV_per_atom": 0, "magnetic_order": "none"}, "notes_on_the_results": {"notes": ["The cheapest pair is Bi–Tl (4.71 Å), whose exchange takes 1.20 eV.", "The mean distance to the atoms that were nearest to each site goes from 3.15 to 3.26 Å with Tl on Bi's site (6 Te) and from 3.38 to 3.28 Å with Bi on Tl's site (6 Te, which end at 3.00 to 3.55 Å). Those atoms are each site's nearest before the swap, and needn't be so afterwards.", "The crystal's gap in r²SCAN+rVV10 is 0.55 eV, and the swap leaves no level deep in it, and no free electrons or holes.", "The final run's finer k-points raised the swap's energy by 0.16 eV, which is included. A learned potential (PET-OMat) gave DFT its first guesses, and found no other low minimum by pushing the atoms around this pair, leaving aside any in which it goes back. Also relaxed: Bi–Te (3.15 Å), 0.78 eV higher. A further pair was relaxed only with that potential, which puts Te–Tl (3.38 Å) higher, though it can misrank them."]}, "run_times": {"this_property": ["The learned potential PET-OMat, relaxations of a supercell with an antisite pair (64 atoms, 3 defect positions): 36 s on 16 vCPUs (AMD EPYC).", "r²SCAN+rVV10 relaxation in a fixed cell, 3 runs (64 atoms, 4 k-points): from 23 s to 58 s (both of those: 6 steps) on 16 vCPUs, summing to 1.9 min.", "r²SCAN+rVV10 single point, 5 runs (64 atoms): from 23 s (4 k-points, spin-polarised) to 5.1 min (3×3×3 k-mesh) on 16 vCPUs, summing to 8.0 min.", "r²SCAN+rVV10 single point, 2 runs (4 atoms): 5 s (64 k-points) and 6 s (432 k-points) on 4 vCPUs.", "Together these used 2.8 vCPU-hours.", "Its runs, timed or not, include those on the perfect crystal."]}}